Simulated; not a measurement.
{"formula": "SrCa7Mn7TiO23", "space_group": "P1", "property": "magnetic ground state among collinear orders", "method": {"name": "r²SCAN+U (U = 1.7 eV on Mn and 1.4 eV on Ti)", "program": "dft", "known_error": "On oxides and halides with a U in our tests, it told rightly whether a magnet has a net moment or is an antiferromagnet in 158 of 184, missed measured ordered moments by 0.3 μB on average, and gave an order to 10 of 11 that really have none. Its competing phases and elements may have used any of our builds. Put on one zero, their energies agreed within 0.13 meV per atom in nine of ten, but about one magnetic run in fifty ended in another state."}, "notes": ["The moments are spins alone, and a site's is that within a sphere whose radius is about 0.4 of its atom's shortest bond.", "A label such as Mn3 counts that element's sites, in the structure's order.", "The polarisation is averaged over about 0.1 eV."], "caution": "Some of these results are doubtful; see the notes after them.", "values": {"magnetic_order": "ferromagnetic", "kind_of_order_is_decided_in_this_method": false, "net_moment_μB_per_formula_unit": 23.0, "magnetisation_T": 0.63, "site_moments_μB": {"Mn3": 3.22, "Mn5": 2.82, "Mn6": 2.83, "Mn2": 2.81, "Mn4": 2.81, "Mn1": 2.75, "Mn7": 2.76, "Ti": 0.04, "O11": 0.05}, "spin_polarisation_at_fermi_level_percent": 100, "whole_band_gap_of_the_insulating_spin_eV": 2.77, "list_of_orders_from_another_structure_or_filling": [{"order": "parallel spins", "energy_meV_per_magnetic_atom": 0}, {"order": "spins opposed in 1/8 of the Mn–Mn pairs at 3.77 Å, all at 3.82 Å and 1/3 at 5.33 Å", "energy_meV_per_magnetic_atom": 1.4}, {"order": "spins opposed in 1/4 of the Mn–Mn pairs at 3.77 Å, none at 3.82 Å and 1/3 at 5.33 Å", "energy_meV_per_magnetic_atom": 4.1}, {"order": "spins opposed in 3/8 of the Mn–Mn pairs at 3.77 Å, all at 3.82 Å and 4/9 at 5.33 Å", "energy_meV_per_magnetic_atom": 4.6}, {"order": "spins opposed in all of the Mn–Mn pairs at 3.77 Å, all at 3.82 Å and none at 5.33 Å", "energy_meV_per_magnetic_atom": 70}]}, "structure": {"cell": {"a": 7.507, "b": 7.543, "c": 7.571, "alpha": 89.95, "beta": 89.96, "gamma": 89.52}, "sites": [["Sr", "1a", 0, 0, 0], ["Ca", "1a", 0.0164, 0.5156, 0.4902], ["Ca", "1a", 0.0229, 0.027, 0.4962], ["Ca", "1a", 0.4955, 0.4844, 0.0005], ["Ca", "1a", 0.5163, 0.0015, 0.0007], ["Ca", "1a", 0.5253, 0.0346, 0.4964], ["Ca", "1a", 0.5498, 0.5076, 0.4955], ["Ca", "1a", 0.9876, 0.4733, 0.9983], ["Mn", "1a", 0.2613, 0.2579, 0.7512], ["Mn", "1a", 0.2612, 0.2594, 0.2476], ["Mn", "1a", 0.2641, 0.7529, 0.2518], ["Mn", "1a", 0.7594, 0.7565, 0.2469], ["Mn", "1a", 0.7595, 0.2567, 0.249], ["Mn", "1a", 0.7598, 0.2568, 0.7469], ["Mn", "1a", 0.7619, 0.7561, 0.7498], ["Ti", "1a", 0.2704, 0.7459, 0.7246], ["O", "1a", 0.0101, 0.2299, 0.2238], ["O", "1a", 0.0107, 0.2283, 0.775], ["O", "1a", 0.0119, 0.7876, 0.7147], ["O", "1a", 0.0116, 0.7894, 0.2885], ["O", "1a", 0.2247, 0.2834, 0.4996], ["O", "1a", 0.2246, 0.5091, 0.1981], ["O", "1a", 0.2281, 0.508, 0.8005], ["O", "1a", 0.2916, 0.0042, 0.7286], ["O", "1a", 0.2939, 0.0046, 0.2748], ["O", "1a", 0.2974, 0.2226, 0.9991], ["O", "1a", 0.3039, 0.6961, 0.5025], ["O", "1a", 0.5092, 0.293, 0.2799], ["O", "1a", 0.5092, 0.2937, 0.7158], ["O", "1a", 0.5093, 0.7276, 0.191], ["O", "1a", 0.5111, 0.7273, 0.8018], ["O", "1a", 0.7098, 0.7807, 0.4982], ["O", "1a", 0.7256, 0.0065, 0.7765], ["O", "1a", 0.7266, 0.0072, 0.2209], ["O", "1a", 0.7333, 0.2848, 0.998], ["O", "1a", 0.7828, 0.2237, 0.498], ["O", "1a", 0.7915, 0.507, 0.2798], ["O", "1a", 0.7947, 0.5072, 0.713], ["O", "1a", 0.8115, 0.7278, 0.9983]], "relaxed_in": "r²SCAN+U (U = 1.7 eV on Mn and 1.4 eV on Ti)", "starting_structure": "a calculated one from the Materials Project"}, "ground_state": {"method": "r²SCAN+U", "program": "dft", "energy_above_hull_meV_per_atom": 46}, "notes_on_the_results": {"notes": ["By their coarse meshes of k-points, the list's energies can be several meV off.", "The runs in the list of orders had another structure, spin state or filling of the orbitals than the ground state, so their energies don't measure the coupling of its spins.", "The crystal's relaxation began in space group Cm with 39 atoms in the primitive cell, and didn't keep that symmetry.", "The magnetic order is undecided, since the lowest states are too close to rank with confidence. One of them has a net moment of 15.0 μB per formula unit, and the values are for another. The pairs that O bridges at over 140° are Mn–O–Mn at 3.72 to 3.82 Å (151 to 163°).", "This is the lowest state found from 53 collinear starts. The list's distances and energies, per Mn, are from rougher runs with fewer k-points, on the structure to which parallel spins first relaxed. With the two compared states relaxed and with the full k-points, the best other state lies 0.8 meV per Mn higher. The list leaves out further states, from +4.8 up.", "Parallel spins gain 27 meV per Mn by a distortion that changes the crystal's symmetry, to which an opposed order led, and the comparison allows for that.", "The electrons with a U may settle in several states, and this is the lowest that a search found in this cell.", "The ground state's Fermi level lies about 0.6 eV above a gap of about 0.4 eV, with 1 electron between them for every 39 atoms. It is a half-metal, with its gap in the minority spin.", "The crystal comes out as a metal with its U, which suits insulators: a U favours moments, and an order of charges or orbitals that would open a gap can be missed."]}}